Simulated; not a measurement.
{"material": "amorphous SiO₂/largely crystalline HfO₂ with an oxide layer of 50% Ga and 50% Mo", "family": "dipole layers between amorphous silica and largely crystalline hafnia", "design": {"dopant": "Ga", "codopant": "Mo", "share": 50}, "added_cations_1e14_per_cm2": {"Ga": 3.63, "Mo": 3.63}, "method": "Learned potentials made this structure. NEP89 quenched the two films, and PET-MAD relaxed them, and then, with every mass set to 25 u, melted the middle of the stack at 5000 K, held it at 3200 K for 4.5 ps, cooled it to 1400 K in 9 ps and then to 100 K, and relaxed it. r²SCAN at 500 eV (PAW, Γ point, dipole correction) then relaxed it for up to 12 steps, towards 0.12 eV/Å. Atoms tagged 0 stayed where the potentials put them, and those tagged 2 moved as one body. The undoped stacks' and crystalline oxides' values were calculated beforehand in the DFT code, with the same PAW files. A threshold shift is the vacuum step of a blank, which is the same stack with a layer of HfO₂, less this stack's.", "check_against_measurements": "This method missed its check: for six elements, differences between mean shifts were 0.32 V off, where 0.25 was allowed and predicting no change gives 0.44. That supports a large change's direction, and not its size. The other quantities are unchecked. No measured shift was compared for Ga. No measured shift was compared for Mo.", "limits": "There is no silicon channel, gate metal or fixed charge, and the layer was put at the interface by hand. The potentials have no explicit long-range electrostatics. PET-MAD's energies favour large dipoles more than r²SCAN's do, so it probably exaggerates differences between layers. The slab's free faces can set its gap. The melt's height is fixed by an assumed volume for each oxide, which the added thickness mostly repeats.", "note": "This is one small glass. Its step scatters from glass to glass by 0.6 to 1.2 V, depending on the layer, so only the mean of many is a prediction. A state's shares are as the DFT code divides it among the atoms, and another division would give other shares.", "zero_of_the_shifts": "The blank only adds HfO₂ to HfO₂, which should shift nothing, yet its vacuum step lies 0.26 ± 0.05 V from that of the stack with no layer, for an unknown cause. So the zero of these shifts is unsure by about that much, and those from the blank were mostly more negative than the measured ones.", "threshold_shift_of_all_cells_V": {"mean": -0.004, "standard_error": 0.075, "cells": 128, "mean_from_the_stack_with_no_layer": 0.261}, "r2SCAN": {"vacuum_step_hafnia_less_silica_eV": -1.867, "slab_gap_eV": 1.925, "highest_filled_state_shares": {"O": 0.95, "Si": 0.0, "Hf": 0.01, "Mo": 0.01, "Ga": 0.03}, "lowest_empty_state_shares": {"O": 0.35, "Si": 0.0, "Hf": 0.04, "Mo": 0.61, "Ga": 0.0}, "threshold_shift_V": 0.043, "largest_force_left_eV_per_angstrom": 0.104, "dopants": {"Ga": {"effective_coordination_number": 3.94, "oxygen_bond_angstrom": 1.874, "share_of_its_oxygens_on_Si": 0.08, "share_of_its_oxygens_on_Hf": 0.5}, "Mo": {"effective_coordination_number": 4.31, "oxygen_bond_angstrom": 1.817, "share_of_its_oxygens_on_Si": 0.0, "share_of_its_oxygens_on_Hf": 0.63}}, "Si_O_Si_bridges": 48, "oxygens_on_one_Si": 0, "O_O_bonds": 0}, "structure_from_the_learned_potentials": {"cell_angstrom": [10.5, 10.5, 30.0], "elements": "O Si O O O O O O Si Si O O O Si O O O Si O O Si O O O Si Si O Si Si Si Si O O O O O O Si Si O Si O Si O O O O O Si Si O O O Si O O O Si O O Si O Si O O Si Si O O O O O Hf O O O Hf O O O O O O O O O Hf O Hf O O O O O O O Hf O O O O O Hf O Hf O O O Hf O Hf Hf Hf O O O Hf O Hf Hf O O O Hf Hf O Hf O Hf O O Hf O O O Hf O Hf Hf Hf O Hf O O O O Mo O O O O O O Mo Ga Ga Mo O O O O O O O O O Mo Ga O Ga", "tags": "11000011000111110101000110110001100010001001010111000100100101010110100021211122221122221212212211122111121222221212111121122122212211111212211111111111111111111111111111", "positions_angstrom": [[8.187, 1.862, 17.112], [0.744, 1.171, 9.414], [7.84, 9.416, 5.836], [8.157, 5.403, 7.626], [1.144, 0.239, 6.083], [3.814, 4.537, 5.824], [6.722, 8.794, 10.396], [6.749, 0.952, 9.879], [5.002, 1.686, 6.358], [2.759, 5.348, 6.786], [5.724, 2.92, 5.613], [4.534, 1.625, 12.262], [4.544, 10.227, 10.315], [4.397, 0.02, 11.942], [7.702, 5.008, 11.819], [6.092, 6.991, 12.274], [7.448, 3.324, 9.134], [9.336, 5.195, 11.542], [1.737, 1.59, 8.205], [2.92, 10.08, 12.496], [8.158, 5.497, 5.998], [0.932, 2.723, 5.885], [3.029, 6.828, 6.205], [9.38, 5.038, 9.921], [9.665, 8.301, 11.904], [9.995, 9.21, 8.888], [9.752, 8.553, 10.313], [1.036, 2.944, 11.73], [6.322, 9.556, 6.402], [4.019, 7.942, 6.82], [8.679, 4.283, 8.676], [5.519, 5.706, 10.097], [9.834, 6.67, 12.058], [1.177, 5.092, 6.685], [6.14, 9.698, 8.02], [0.122, 8.522, 5.84], [1.041, 1.531, 12.636], [4.744, 5.787, 8.682], [5.435, 4.437, 6.067], [9.903, 0.354, 8.938], [6.128, 5.496, 11.625], [5.652, 0.36, 5.742], [0.051, 3.935, 6.463], [5.111, 4.364, 12.276], [9.838, 3.474, 7.858], [4.945, 2.991, 10.124], [8.956, 8.503, 7.876], [1.452, 0.142, 10.462], [1.398, 10.485, 12.08], [6.163, 2.339, 9.264], [4.578, 7.365, 8.257], [5.369, 8.294, 5.988], [9.338, 4.465, 5.509], [6.64, 8.508, 12.007], [8.583, 6.984, 5.598], [2.973, 9.179, 6.73], [0.466, 2.512, 10.267], [1.333, 9.26, 6.687], [5.412, 1.902, 7.904], [2.636, 3.399, 11.647], [9.041, 8.372, 6.254], [5.595, 9.618, 12.611], [1.845, 1.586, 6.585], [8.191, 8.666, 12.51], [5.596, 4.886, 7.629], [4.272, 3.098, 11.609], [6.017, 10.014, 9.601], [3.397, 1.702, 6.176], [0.322, 9.318, 12.523], [3.217, 5.222, 8.369], [0.969, 8.95, 8.243], [6.674, 5.241, 5.368], [6.507, 7.732, 24.205], [10.034, 8.733, 16.403], [10.464, 5.993, 24.579], [1.318, 9.358, 20.727], [5.469, 7.684, 20.504], [9.305, 2.476, 20.893], [2.405, 9.489, 24.626], [5.21, 9.481, 24.575], [2.724, 4.234, 22.802], [0.004, 4.245, 22.615], [1.292, 2.485, 20.811], [6.672, 6.077, 20.152], [2.406, 5.983, 24.62], [7.98, 0.735, 22.814], [6.506, 0.732, 24.202], [7.652, 9.486, 24.632], [0.111, 4.234, 20.526], [0.011, 0.736, 22.618], [4.258, 5.9, 21.013], [10.456, 2.496, 24.569], [2.73, 0.734, 22.811], [6.769, 9.496, 21.062], [5.261, 7.726, 22.617], [7.982, 7.739, 22.821], [0.675, 4.569, 16.978], [3.627, 1.278, 15.368], [4.82, 3.831, 16.323], [5.253, 4.231, 22.609], [2.4, 2.488, 24.621], [1.749, 0.713, 19.07], [5.388, 0.899, 20.472], [4.153, 9.755, 20.755], [8.065, 2.363, 19.181], [0.012, 7.75, 22.626], [9.356, 4.001, 18.822], [7.976, 4.24, 22.809], [3.844, 5.983, 23.092], [7.647, 2.485, 24.62], [9.094, 5.989, 23.105], [1.256, 4.238, 24.198], [2.864, 5.909, 19.216], [5.259, 0.728, 22.614], [9.315, 9.444, 21.03], [5.209, 5.977, 24.571], [2.79, 9.454, 19.15], [9.256, 0.481, 19.154], [0.159, 7.693, 20.416], [8.362, 5.897, 18.735], [5.205, 2.484, 24.568], [10.306, 6.173, 18.003], [1.439, 4.218, 18.986], [1.262, 7.739, 24.209], [1.257, 0.738, 24.203], [4.038, 4.246, 19.106], [3.846, 9.484, 23.097], [7.652, 5.982, 24.63], [9.09, 2.489, 23.095], [9.368, 5.931, 20.874], [10.462, 9.497, 24.59], [3.84, 2.485, 23.091], [4.078, 2.44, 20.961], [1.388, 7.997, 18.586], [6.864, 0.556, 19.05], [2.681, 2.557, 19.32], [4.906, 6.543, 17.466], [6.502, 4.233, 24.197], [0.277, 0.66, 20.534], [9.098, 9.489, 23.109], [2.731, 7.737, 22.814], [5.55, 4.29, 20.457], [1.414, 6.078, 20.626], [2.416, 5.691, 17.193], [7.545, 5.845, 17.0], [9.674, 3.767, 15.786], [9.195, 2.063, 15.638], [6.656, 2.522, 20.699], [2.232, 8.21, 15.898], [6.63, 8.462, 18.862], [8.979, 7.976, 19.145], [10.437, 4.101, 12.169], [3.77, 7.677, 19.51], [7.89, 9.525, 19.621], [4.211, 2.071, 16.872], [3.331, 4.861, 15.675], [4.249, 7.801, 16.24], [0.33, 1.236, 15.563], [3.937, 6.408, 14.987], [8.294, 1.807, 14.236], [2.327, 2.676, 17.28], [3.836, 9.184, 17.457], [1.869, 3.89, 15.129], [0.376, 6.163, 15.629], [6.714, 3.984, 18.676], [4.39, 1.42, 18.617], [0.732, 7.582, 16.67], [1.989, 2.032, 15.456], [5.488, 8.559, 15.424], [5.972, 4.988, 17.208]]}, "structure_after_r2SCAN": {"cell_angstrom": [10.5, 10.5, 30.0], "elements": "O Si O O O O O O Si Si O O O Si O O O Si O O Si O O O Si Si O Si Si Si Si O O O O O O Si Si O Si O Si O O O O O Si Si O O O Si O O O Si O O Si O Si O O Si Si O O O O O Hf O O O Hf O O O O O O O O O Hf O Hf O O O O O O O Hf O O O O O Hf O Hf O O O Hf O Hf Hf Hf O O O Hf O Hf Hf O O O Hf Hf O Hf O Hf O O Hf O O O Hf O Hf Hf Hf O Hf O O O O Mo O O O O O O Mo Ga Ga Mo O O O O O O O O O Mo Ga O Ga", "tags": "11000011000111110101000110110001100010001001010111000100100101010110100021211122221122221212212211122111121222221212111121122122212211111212211111111111111111111111111111", "positions_angstrom": [[7.48, 1.492, 16.62], [0.743, 1.17, 9.404], [7.84, 9.416, 5.836], [8.157, 5.403, 7.626], [1.144, 0.239, 6.083], [3.814, 4.537, 5.824], [6.724, 8.781, 10.386], [6.76, 0.947, 9.881], [5.002, 1.686, 6.358], [2.759, 5.348, 6.786], [5.724, 2.92, 5.613], [4.504, 1.593, 12.263], [4.55, 10.221, 10.294], [4.403, -0.008, 11.919], [7.682, 4.984, 11.811], [6.083, 6.978, 12.268], [7.448, 3.324, 9.134], [9.309, 5.18, 11.535], [1.737, 1.59, 8.205], [2.928, 9.986, 12.424], [8.158, 5.497, 5.998], [0.932, 2.723, 5.885], [3.029, 6.828, 6.205], [9.373, 5.039, 9.92], [9.647, 8.274, 11.889], [9.995, 9.21, 8.888], [9.745, 8.553, 10.308], [1.034, 2.952, 11.747], [6.322, 9.556, 6.402], [4.019, 7.942, 6.82], [8.679, 4.283, 8.676], [5.498, 5.688, 10.105], [9.818, 6.652, 12.036], [1.177, 5.092, 6.685], [6.14, 9.698, 8.02], [0.122, 8.522, 5.84], [1.047, 1.47, 12.654], [4.744, 5.787, 8.682], [5.435, 4.437, 6.067], [9.903, 0.354, 8.938], [6.112, 5.479, 11.624], [5.652, 0.36, 5.742], [0.051, 3.935, 6.463], [5.105, 4.336, 12.28], [9.838, 3.474, 7.858], [4.947, 2.967, 10.131], [8.956, 8.503, 7.876], [1.459, 0.136, 10.442], [1.418, 10.401, 12.035], [6.169, 2.33, 9.26], [4.578, 7.365, 8.257], [5.369, 8.294, 5.988], [9.338, 4.465, 5.509], [6.638, 8.49, 11.992], [8.583, 6.984, 5.598], [2.973, 9.179, 6.73], [0.481, 2.489, 10.295], [1.333, 9.26, 6.687], [5.412, 1.902, 7.904], [2.634, 3.376, 11.674], [9.041, 8.372, 6.254], [5.606, 9.611, 12.591], [1.845, 1.586, 6.585], [8.185, 8.652, 12.505], [5.596, 4.886, 7.629], [4.277, 3.07, 11.61], [6.03, 10.01, 9.596], [3.397, 1.702, 6.176], [0.323, 9.277, 12.502], [3.217, 5.222, 8.369], [0.969, 8.95, 8.243], [6.674, 5.241, 5.368], [5.765, 7.351, 23.692], [9.352, 8.318, 15.825], [9.721, 5.612, 24.065], [0.593, 9.001, 20.221], [4.771, 7.238, 19.985], [8.565, 2.061, 20.389], [1.663, 9.108, 24.112], [4.468, 9.1, 24.061], [1.982, 3.853, 22.288], [-0.738, 3.864, 22.102], [0.532, 2.136, 20.287], [5.921, 5.587, 19.585], [1.664, 5.602, 24.106], [7.238, 0.354, 22.301], [5.764, 0.351, 23.688], [6.91, 9.105, 24.118], [-0.702, 3.867, 20.004], [-0.732, 0.355, 22.105], [3.519, 5.514, 20.494], [9.714, 2.116, 24.056], [1.987, 0.353, 22.297], [6.031, 9.081, 20.56], [4.518, 7.345, 22.103], [7.24, 7.358, 22.307], [0.086, 4.16, 16.366], [2.93, 0.888, 14.915], [4.076, 3.496, 15.763], [4.511, 3.85, 22.095], [1.658, 2.107, 24.107], [0.989, 0.332, 18.547], [4.621, 0.518, 19.949], [3.404, 9.378, 20.241], [7.269, 1.991, 18.675], [-0.73, 7.369, 22.112], [8.377, 3.735, 18.496], [7.234, 3.859, 22.295], [3.102, 5.602, 22.578], [6.905, 2.104, 24.107], [8.352, 5.608, 22.591], [0.514, 3.857, 23.685], [2.081, 5.582, 18.713], [4.517, 0.347, 22.1], [8.565, 9.078, 20.526], [4.467, 5.596, 24.057], [2.073, 9.082, 18.627], [8.497, 0.107, 18.651], [-0.535, 7.343, 19.943], [7.695, 5.705, 18.22], [4.463, 2.103, 24.054], [9.606, 5.742, 17.403], [0.585, 3.836, 18.425], [0.52, 7.358, 23.695], [0.514, 0.357, 23.69], [3.187, 3.887, 18.605], [3.103, 9.104, 22.584], [6.91, 5.601, 24.116], [8.347, 2.108, 22.582], [8.628, 5.635, 20.38], [9.72, 9.116, 24.076], [3.098, 2.104, 22.577], [3.31, 2.069, 20.436], [0.721, 7.552, 18.088], [6.086, 0.124, 18.542], [1.881, 2.198, 18.777], [4.242, 6.172, 16.916], [5.76, 3.852, 23.683], [-0.474, 0.307, 20.014], [8.356, 9.108, 22.596], [1.988, 7.356, 22.3], [4.746, 3.843, 19.916], [0.663, 5.68, 20.135], [1.756, 5.34, 16.661], [6.826, 5.382, 16.552], [8.985, 3.406, 15.332], [8.492, 1.704, 15.154], [5.904, 2.109, 20.239], [1.556, 7.864, 15.427], [5.992, 7.962, 18.376], [8.399, 7.695, 18.588], [10.396, 4.071, 12.146], [3.081, 7.299, 18.992], [7.163, 9.15, 19.13], [3.456, 1.769, 16.374], [2.676, 4.586, 15.1], [3.6, 7.461, 15.74], [-0.374, 0.902, 15.076], [3.255, 6.137, 14.422], [7.588, 1.493, 13.745], [1.546, 2.358, 16.717], [3.168, 8.817, 16.969], [1.26, 3.554, 14.541], [-0.229, 5.791, 15.043], [5.714, 3.339, 18.1], [3.6, 1.056, 18.103], [0.052, 7.183, 16.14], [1.307, 1.666, 14.769], [4.85, 8.234, 14.956], [5.25, 4.551, 16.736]]}, "run_times": ["melt and quench of 2 cells with the learned potential PET-MAD, 64 runs (170 atoms): 2,516 to 6,238 s each on 4 vCPUs (AMD EPYC, Intel Xeon).", "r²SCAN relaxation, 128 runs (170 atoms): 104 to 777 s each on 16 vCPUs (AMD EPYC, Intel Xeon).", "HSE06 single point, 4 runs (170 atoms): 717 to 987 s each on 16 vCPUs (AMD EPYC, Intel Xeon)."]}